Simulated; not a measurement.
{"formula": "SrZrSe3", "space_group": "Pnma", "property": "Seebeck coefficient against doping and temperature", "of": {"carriers": "holes"}, "method": {"name": "Boltzmann equation at a constant relaxation time, on HSE06's bands with spin–orbit coupling, as our own script fitted them to its levels and r²SCAN's", "program": "The DFT code and BoltzTraP2 26.3.1", "known_error": "In our tests on 16 doped crystals with gaps under 1 eV in r²SCAN, it missed 66 measured coefficients by 20 μV/K in the median, and nine in ten by under 70. Our checks add no k-points between the lines that a note describes, so a value can occasionally be off by several times what they show, above all where many bands cross near an edge, as in a supercell."}, "notes": ["Each mass is that of one parabolic band with as many holes and the same conductivity or Seebeck coefficient. Those are of the holes alone, and count the undoped crystal's own among them.", "The values without an axis are for grains of all orientations side by side.", "While one sign of carrier conducts, the coefficient depends on how the relaxation time changes with energy, and not on its length. The second set of values has scattering in proportion to the density of states, which in doped crystals missed measurements by more, nearly always falling short, and sometimes had the wrong sign.", "The highest power factor is sought among the dopings of 10¹⁷ to 10²¹ per cm³ that give the coefficient the carriers' own sign, and leave the Fermi level within 0.5 eV of the gap.", "Doping only moves the Fermi level in the static crystal's bands, which is crude at 10²¹ per cm³. Phonon drag and polarons are left out, and whether the crystal can be so doped or so heated isn't calculated."], "caution": "Some of these results are doubtful; see the notes after them.", "structure": {"cell": {"a": 8.955, "b": 3.968, "c": 14.495}, "sites": [["Sr", "4c", 0.0619, 0.25, 0.1782], ["Zr", "4c", 0.3293, 0.25, 0.9429], ["Se", "4c", 0.2082, 0.25, 0.7813], ["Se", "4c", 0.3398, 0.25, 0.5139], ["Se", "4c", 0.4815, 0.25, 0.108]], "relaxed_in": "r²SCAN+rVV10", "starting_structure": "a calculated one from the Materials Project"}, "values": {"net_doping_per_cm3": [1e+18, 1e+19, 1e+20, 1e+21], "seebeck_coefficient_microvolt_per_K": {"300 K": [384, 197, 67, 25], "600 K": [484, 292, 130, 47], "900 K": [294, 352, 181, 66]}, "seebeck_coefficient_with_scattering_by_density_of_states_microvolt_per_K": {"300 K": [328, 144, 23, 5], "600 K": [416, 223, 61, 6], "900 K": [302, 274, 100, 9]}, "seebeck_coefficient_by_axis_microvolt_per_K": {"a": {"300 K": [384, 196, 68, 20], "600 K": [486, 293, 131, 38], "900 K": [408, 355, 180, 51]}, "b": {"300 K": [387, 200, 71, 26], "600 K": [489, 298, 136, 52], "900 K": [185, 358, 190, 77]}, "c": {"300 K": [377, 189, 44, 52], "600 K": [459, 266, 92, 85], "900 K": [254, 316, 142, 113]}}, "conductivity_over_relaxation_time_1e18_per_ohm_m_s": {"300 K": [0.07, 0.68, 5.4, 29], "600 K": [0.059, 0.58, 4.9, 28], "900 K": [0.085, 0.5, 4.4, 27]}, "conductivity_over_relaxation_time_by_axis_1e18_per_ohm_m_s": {"a": {"300 K": [0.11, 1.0, 8.3, 44], "600 K": [0.091, 0.89, 7.6, 42], "900 K": [0.12, 0.76, 6.8, 39]}, "b": {"300 K": [0.078, 0.76, 6.3, 39], "600 K": [0.068, 0.67, 5.9, 38], "900 K": [0.11, 0.59, 5.3, 37]}, "c": {"300 K": [0.026, 0.25, 1.6, 3.9], "600 K": [0.02, 0.19, 1.3, 4.3], "900 K": [0.024, 0.14, 1.1, 4.8]}}, "undoped_seebeck_coefficient_microvolt_per_K": {"300 K": 167, "600 K": 51, "900 K": 14}, "undoped_seebeck_coefficient_with_scattering_by_density_of_states_microvolt_per_K": {"300 K": 505, "600 K": 213, "900 K": 111}, "undoped_seebeck_coefficient_by_axis_microvolt_per_K": {"a": {"300 K": 640, "600 K": 334, "900 K": 234}, "b": {"300 K": -206, "600 K": -157, "900 K": -140}, "c": {"300 K": 132, "600 K": null, "900 K": null}}, "undoped_conductivity_over_relaxation_time_1e18_per_ohm_m_s": {"300 K": 1.7e-06, "600 K": 0.004, "900 K": 0.067}, "undoped_conductivity_over_relaxation_time_by_axis_1e18_per_ohm_m_s": {"a": {"300 K": 2e-06, "600 K": 0.0046, "900 K": 0.076}, "b": {"300 K": 2.5e-06, "600 K": 0.006, "900 K": 0.11}, "c": {"300 K": 6.5e-07, "600 K": 0.0014, "900 K": 0.02}}, "undoped_carriers_of_each_sign_per_cm3": {"300 K": 14000000000000.0, "600 K": 3.6e+16, "900 K": 7.1e+17}, "fermi_level_below_the_valence_band_top_eV": {"300 K": [-0.05, 0.02, 0.15, 0.46], "600 K": [-0.16, -0.04, 0.13, 0.45], "900 K": [-0.28, -0.12, 0.09, 0.44]}, "conductivity_mass_in_electron_masses": {"300 K": [0.4, 0.41, 0.52, 0.98], "600 K": [0.47, 0.48, 0.57, 1.0], "900 K": [0.56, 0.57, 0.64, 1.0]}, "seebeck_mass_in_electron_masses": {"300 K": [0.43, 0.43, 0.49, 0.82], "600 K": [0.47, 0.48, 0.54, 0.78], "900 K": [0.53, 0.54, 0.59, 0.76]}, "highest_power_factor_over_relaxation_time_1e10_W_per_m_K2_s": {"300 K": 2.9, "600 K": 8.3, "900 K": 16}, "doping_at_that_power_factor_per_cm3": {"300 K": 2e+19, "600 K": 1e+20, "900 K": 3e+20}, "seebeck_coefficient_at_that_power_factor_microvolt_per_K": {"300 K": 136, "600 K": 116, "900 K": 127}, "gap_of_these_bands_eV": 0.69}, "ground_state": {"method": "r²SCAN+rVV10", "program": "dft", "energy_above_hull_meV_per_atom": 0, "magnetic_order": "none"}, "notes_on_the_results": {"notes": ["The bands are r²SCAN's, corrected by a fit to HSE06's own levels at 36 k-points. Near the edges the fit misses a point that is left out of it by about 1 meV, on average.", "The bands have a gap of 0.69 eV, against a gap of 0.37 eV in r²SCAN with spin–orbit coupling. HSE06 was made self-consistent on a thin k-mesh, which can widen a narrow gap by about 0.05 eV.", "The sums count the calculated bands' states within 1.2 eV of the band edges, with BoltzTraP2's limit on the Fermi function's argument (fd._FD_XMAX) set to 60. For the second set, our script finds the mean squared velocity at each energy in bins of 0.005 meV, on up to eight randomly shifted k-meshes.", "BoltzTraP2 interpolated the bands from 301 k-points that symmetry leaves distinct, and misses further points near the edges by about 1 meV. The crystal's lattice planes lie up to 14.5 Å apart, so each k-point near a band edge was put on a line of 16 across the zone, at right angles to those planes. As a check, the sums were repeated with lines of half as many, and with a Fourier series that is smoother from one line to the next, each time with other random shifts. That changes the given tables of Seebeck coefficients and conductivities by 5% or less, with a coefficient's size taken as at least 86 μV/K and at most 500. Any that it changes by over 5%, or doesn't give, is null, as is an axis's coefficient wherever its conductivity is. So is any mass or power factor that rests on one, or itself changes by over 10%, or whose best doping isn't settled.", "The undoped crystal's own electrons and holes change the coefficient by 10 μV/K or more up to 10¹⁸ per cm³ at 900 K, and the second set's often at heavier doping and lower temperature too. Those values hang on the gap, and on giving electrons and holes the same relaxation time.", "The undoped values hang on the gap, and the coefficient above all on the assumption that electrons and holes have the same relaxation time. At 300 and 600 K they hold only for a perfect crystal, since a real one's defects can outnumber so few carriers.", "The remaining notes are on the crystal's structure and ground state.", "In r²SCAN+rVV10, a gap as narrow as this crystal's is often half the real one, or less."]}, "run_times": {"this_property": ["r²SCAN single point, 2 runs (20 atoms): 16 s (20 k-points) and 39 s (84 k-points) on 4 vCPUs (AMD EPYC).", "r²SCAN single point with band energies (20 atoms, 48 k-points, bands at 81 k-points): 24 s on 16 vCPUs (AMD EPYC).", "r²SCAN single point with band energies (20 atoms, 48 k-points, bands at 4 k-points): 22 s on 4 vCPUs (AMD EPYC).", "r²SCAN+SOC single point with band energies, 5 runs (20 atoms, 42 k-points): from 57 s (bands at 24 k-points) to 2.3 min (bands at 54 k-points) on 16 vCPUs (Intel Xeon), summing to 7.1 min.", "Gaussian-process model of a hybrid's correction to the bands, 3 runs: 1 s each on 4 vCPUs (AMD EPYC), summing to 3 s.", "HSE06+SOC single point with band energies, 5 runs (20 atoms, 10 k-points, bands at 6 k-points, light settings): 2.4 to 3.9 min each on 32 vCPUs (Intel Xeon), summing to 17 min.", "r²SCAN+SOC single point with band energies, 4 runs (20 atoms, 42 k-points): from 74 s to 3.5 min (both of those: bands at 50 k-points) on 16 vCPUs (Intel Xeon), summing to 9.3 min.", "BoltzTraP2, band interpolation and Boltzmann transport, 3 runs (20 atoms, 10 bands): from 5 s (165 irreducible k-points) to 9 s (301 irreducible k-points) on 4 vCPUs (AMD EPYC), summing to 22 s.", "Together these used 13 vCPU-hours."]}}